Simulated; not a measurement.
{"formula": "CsSrBi", "space_group": "P4/nmm", "property": "effective masses", "method": {"name": "r²SCAN+rVV10 without spin–orbit coupling or phonons, as the bare bands' conductivity masses, averaged over each edge's carriers at 300 K", "program": "The DFT code and BoltzTraP2 26.3.1", "known_error": "Without spin–orbit coupling, masses in compounds of Tl, Pb, Bi, Po or At can be far off, and in our tests on two lead chalcogenides were about four times the measured ones or more."}, "notes": ["A carrier's mass is the harmonic mean over directions.", "The distance to the next band is the least at one k-point, among the states within 0.1 eV of the edge.", "Spin–orbit coupling on its heavy atoms can change the masses markedly.", "Spin–orbit coupling splits a degenerate valence top, and can make the holes' density-of-states mass lighter.", "The remaining notes are on the crystal's structure and ground state.", "Without spin–orbit coupling, the gap in r²SCAN+rVV10 of a compound of Pb, Bi or Po can be far wider than the real one, as it is in PbTe and Bi₂Te₃.", "With spin–orbit coupling a gap in r²SCAN+rVV10 is usually too narrow, so it needn't be nearer the real one than the gap without."], "caution": "Some of these results are doubtful; see the notes after them.", "values": {"electron_mass_mₑ": 0.2, "electron_masses_by_direction_mₑ": {"in the ab plane": 0.19, "along c": 0.23}, "electron_density_of_states_mass_mₑ": 0.2, "effective_density_of_conduction_states_at_300_K_per_cm3": 2.2e+18, "conduction_bottom_at": "Γ", "distance_to_the_next_conduction_band_eV": 0.61, "hole_mass_mₑ": 1.6, "hole_masses_by_direction_mₑ": {"in the ab plane": 2.3, "along c": 1.0}, "hole_density_of_states_mass_mₑ": 3.2, "effective_density_of_valence_states_at_300_K_per_cm3": 1.5e+20, "valence_top_at": "M", "distance_to_the_next_valence_band_eV": 0.0}, "structure": {"origin_choice": 2, "cell": {"a": 5.741, "c": 8.947}, "sites": [["Cs", "2c", 0.25, 0.25, 0.3687], ["Sr", "2a", 0.75, 0.25, 0], ["Bi", "2c", 0.25, 0.25, 0.8012]], "relaxed_in": "r²SCAN+rVV10", "starting_structure": "a calculated one from the Open Quantum Materials Database"}, "ground_state": {"method": "r²SCAN+rVV10", "program": "dft", "energy_above_hull_meV_per_atom": 0, "magnetic_order": "none"}, "notes_on_the_results": {"notes": ["Two bands meet at the valence top, to within 5 meV.", "With spin–orbit coupling the valence top is at Γ, so the holes' masses may differ from these."]}, "run_times": {"this_property": ["r²SCAN+rVV10 single point with band energies, 2 runs (6 atoms, 36 k-points): 11 s (bands at 30 k-points) and 13 s (bands at 34 k-points) on 4 vCPUs (Intel Xeon).", "r²SCAN+rVV10 single point with band energies, 4 runs (6 atoms, 36 k-points): from 5 s (bands at 230 k-points) to 13 s (bands at 320 k-points) on 16 vCPUs, summing to 32 s.", "BoltzTraP2, band interpolation and Boltzmann transport (6 atoms, 6 bands, 417 irreducible k-points): 21 s on 4 vCPUs (Intel Xeon).", "Together these used 12 vCPU-minutes."]}}